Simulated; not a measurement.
{"formula": "GaN", "space_group": "P6_3mc", "property": "relaxed structure and ground state", "method": {"name": "HSEsol", "program": "dft", "in_general": "The crystal is relaxed with density functional theory in a plane-wave PAW code, using HSEsol, a hybrid of PBEsol with a quarter of exact exchange at short range, with spin. DFT starts from a learned potential's guess (PET-MAD or PET-OMat) where that lies near the starting structure, and from the starting structure too where the guess goes far. A few collinear magnetic orders are tried wherever a moment survives, and the relaxation keeps the starting symmetry unless such an order lowers it. All this is at 0 K, for perfectly ordered crystals, without zero-point energy, spin–orbit coupling, a Hubbard U or long-range dispersion forces. Here r²SCAN relaxes each crystal first and searches its magnetic orders. HSEsol then relaxes it again on a coarser k-mesh, and its energy is corrected to the usual mesh by the change that r²SCAN shows between the two. In HSE06, where we tested it, that leaves an error of about 2 meV per atom in an insulator, and up to 20 in a metal. Where both functionals give a crystal no moments and a gap of over 0.15 eV, and r²SCAN shows that the coarser mesh displaces its structure, that is corrected in the same way.", "caveats": ["HSEsol keeps HSE06's screening length, which HSE06's authors chose partly by its agreement with 13 solids' measured band gaps, and this crystal may have been among them."]}, "values": {"volume_Å3_per_atom": 11.12, "density_g_per_cm3": 6.25, "formation_energy_eV_per_atom": -0.666, "band_gap_eV": 3.32, "least_direct_gap_eV": 3.32, "magnetic_order": "none"}, "structure": {"cell": {"a": 3.161, "c": 5.142}, "sites": [["Ga", "2b", "1/3", "2/3", 0], ["N", "2b", "1/3", "2/3", 0.3771]], "relaxed_in": "HSEsol", "starting_structure": "a calculated one from the Materials Project", "before_relaxation": {"space_group": "P6_3mc", "cell": {"a": 3.189, "c": 5.192}, "sites": [["Ga", "2b", "1/3", "2/3", 0], ["N", "2b", "1/3", "2/3", 0.3768]]}}, "notes_on_the_results": {"notes": ["Relaxed GaN: space group P6_3mc, 4 atoms in the primitive cell, 11.12 Å³ per atom, 6.25 g/cm³", "Neighbours: Ga has 4 N (3 at 1.93 and 1 at 1.94 Å) [GaN₄ tetrahedron]. N has 4 Ga (3 at 1.93 and 1 at 1.94 Å). The shortest Ga–Ga distance is 3.15 Å.", "Formation energy: −0.666 eV per atom, from α-Ga (space group Cmce) and N₂ molecules.", "Magnetism: no moments.", "r²SCAN had relaxed the crystal to 11.37 Å³ per atom.", "Band gap (HSEsol): 3.32 eV, direct, at Γ. On this structure r²SCAN's gap is 2.51 eV, and direct."]}, "run_times": {"this_calculation": ["r²SCAN single point, 4 runs (4 atoms): from 3 s (1,152 k-points) to 16 s (245 k-points, spin-polarised) on 4 vCPUs (Intel Xeon), summing to 31 s.", "r²SCAN relaxation (4 atoms, 245 k-points, 4 steps): 16 s on 4 vCPUs (Intel Xeon).", "HSEsol relaxation (4 atoms, 144 k-points, 4 steps): 47 s on 16 vCPUs (Intel Xeon).", "r²SCAN single point with band energies, 2 runs (4 atoms, 245 k-points): 1 s (bands at 3 k-points) and 3 s (bands at 125 k-points) on 4 vCPUs (Intel Xeon).", "HSEsol single point (4 atoms, 245 k-points): 5 s on 16 vCPUs (Intel Xeon).", "Together these used 17 vCPU-minutes."]}}